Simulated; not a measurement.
{"formula": "Zr4CoN2", "space_group": "Cmcm", "property": "altermagnetism and spin splitting", "method": {"name": "r²SCAN", "program": "dft", "known_error": "Its classing of a given order agreed with a second analysis for all 137 antiferromagnets in our tests, so it is as sure as the calculated order and structure."}, "notes": ["The remaining notes are on the crystal's structure and ground state.", "r²SCAN can give a metal moments that are too large, or that the real one lacks, and can choose the wrong order."], "values": {"is_altermagnet": false, "largest_spin_moment_within_a_sphere_μB": 0.94}, "structure": {"cell": {"a": 3.273, "b": 11.01, "c": 11.67}, "sites": [["Zr", "4a", 0, 0, 0], ["Zr", "4c", 0, 0.4336, 0.25], ["Zr", "8f", 0, 0.2684, 0.6113], ["Co", "4c", 0, 0.1117, 0.25], ["N", "8f", 0, 0.3662, 0.0595]], "relaxed_in": "r²SCAN", "starting_structure": "a calculated one from the Alexandria database"}, "ground_state": {"method": "r²SCAN", "program": "dft", "energy_above_hull_meV_per_atom": 1, "magnetic_order": "antiferromagnetic"}, "notes_on_the_results": {"notes": ["In the calculated order, spins are parallel out to 3.27 Å, and opposed in all of the Co–Co pairs at 5.74 Å and in all at 6.33 Å. The real crystal's pattern can be another.", "It isn't an altermagnet, since a translation takes one spin's atoms to the other's, which makes the two spins' bands the same at every k-point. None of the orders that were searched is one."]}}